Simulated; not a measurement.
{"formula": "Cu3Mn5Cl16", "space_group": "Cm", "property": "relaxed structure and formation energy", "method": {"name": "r²SCAN+U (U = 1.7 eV on Mn)", "program": "dft", "known_error": "On oxides and halides with a U in our tests, it missed measured formation enthalpies by 0.03 eV per atom and volumes by 1% on average. Its competing phases and elements may have used any of our builds. Put on one zero, their energies agreed within 0.13 meV per atom in nine of ten, but about one magnetic run in fifty ended in another state."}, "notes": ["A learned potential took the relaxation's first steps, and DFT finished it. No distortion of lower symmetry was looked for, except any that an order of spins or orbitals brings, so the crystal may be unstable against one.", "The hull is built from a list of measured and predicted phases of these elements, in the same method. Most of those were relaxed by a learned potential and then loosely by DFT, which in a few left the potential's cell as it was.", "The energies of the metals with a U, and of O₂, F₂ and Cl₂, each have a shift that is fitted to measured formation enthalpies.", "A label such as Cu1 counts that element's sites, in the structure's order.", "The formation energy is relative to fcc Cu, Mn's fitted energy and Cl₂'s fitted energy.", "Our list of phases has no other structure of this formula, so none was compared.", "r²SCAN binds monovalent Cu in halides too weakly against divalent Cu and the metal, by 0.3 to 0.5 eV for each Cu atom in our tests against measurement. So it makes the real CuCl, CuBr and CuI unstable, and halides with less Cu too stable.", "r²SCAN+U can choose the wrong magnetic order, or give one to a crystal that really has none."], "caution": "Some of these results are doubtful; see the notes after them.", "values": {"formation_energy_eV_per_atom": -1.256, "energy_above_hull_meV_per_atom": 44, "band_gap_eV": 0.17, "gap_is_direct": false, "least_direct_gap_eV": 0.2, "density_g_per_cm3": 3.22, "volume_Å3_per_atom": 22.21, "magnetic_order": "ferrimagnetic", "kind_of_order_is_decided_in_this_method": false, "net_moment_μB_per_formula_unit": 4.0, "dimensions_of_bonding": 3, "is_polar": true, "nearest_neighbours_Å": {"Cu–Cl": 2.28, "Mn–Cl": 2.47}, "neighbours": {"Cu1 and Cu2": "6 Cl at 2.28 to 2.71 Å [CuCl₆ octahedron, uneven bonds, angles 82 to 98°]", "Mn1, Mn2, Mn3 and Mn4": "6 Cl at 2.47 to 2.71 Å [MnCl₆ octahedron, angles 82 to 97°]", "Cl1, Cl3, Cl5 and Cl6": "2 Cu at 2.34 to 2.40 Å and 1 Mn at 2.57 to 2.71 Å", "Cl2, Cl8 and Cl11": "1 Cu at 2.28 to 2.54 Å and 2 Mn at 2.53 to 2.57 Å", "Cl4 and Cl7": "3 Mn at 2.50 to 2.57 Å", "Cl9 and Cl10": "2 Mn at 2.47 to 2.53 Å and 1 Cu at 2.55 to 2.71 Å", "Cl12": "2 Mn at 2.49 and 2.50 Å and 1 Cu at 2.65 Å"}, "shortest_distances_of_other_pairs_Å": {"Cu–Cu": 3.53, "Mn–Mn": 3.53, "Cu–Mn": 3.59}, "lowest_mixture_of_other_formulas": [{"formula": "MnCl2", "space_group": "R-3m", "share_of_atoms": 0.625, "formation_energy_eV_per_atom": -1.637, "structure_is_from": "the Materials Project"}, {"formula": "CuCl2", "space_group": "C2/m", "share_of_atoms": 0.375, "formation_energy_eV_per_atom": -0.739, "structure_is_from": "the Materials Project"}], "energy_above_that_mixture_meV_per_atom": 44}, "structure": {"cell": {"a": 12.726, "b": 7.112, "c": 11.789, "beta": 92.13}, "sites": [["Cu", "2a", 0, 0, 0], ["Cu", "4b", 0.0836, 0.2522, 0.5001], ["Mn", "2a", 0.3375, 0, 0.4966], ["Mn", "2a", 0.4947, 0, 0.7614], ["Mn", "2a", 0.8399, 0, 0.2637], ["Mn", "4b", 0.2524, 0.2515, 0.9994], ["Cl", "2a", 0.0102, 0, 0.3876], ["Cl", "2a", 0.1526, 0, 0.1085], ["Cl", "2a", 0.1578, 0, 0.6027], ["Cl", "2a", 0.3284, 0, 0.8788], ["Cl", "2a", 0.5146, 0, 0.3891], ["Cl", "2a", 0.6546, 0, 0.6155], ["Cl", "2a", 0.6792, 0, 0.1254], ["Cl", "2a", 0.8496, 0, 0.8861], ["Cl", "4b", 0.0843, 0.2493, 0.8776], ["Cl", "4b", 0.2571, 0.2475, 0.3738], ["Cl", "4b", 0.4161, 0.2596, 0.1284], ["Cl", "4b", 0.417, 0.2398, 0.6289]], "relaxed_in": "r²SCAN+U (U = 1.7 eV on Mn)", "before_relaxation": {"source": "a calculated one from the Alexandria database", "space_group": "Cm", "cell": {"a": 12.99, "b": 7.145, "c": 12.234, "beta": 97.78}, "sites": [["Cu", "2a", 0, 0, 0], ["Cu", "4b", 0.1235, 0.2537, 0.4444], ["Mn", "2a", 0.3663, 0, 0.4442], ["Mn", "2a", 0.5503, 0, 0.692], ["Mn", "2a", 0.8626, 0, 0.2202], ["Mn", "4b", 0.2742, 0.2478, 0.9519], ["Cl", "2a", 0.0268, 0, 0.3398], ["Cl", "2a", 0.1746, 0, 0.0454], ["Cl", "2a", 0.2023, 0, 0.543], ["Cl", "2a", 0.3484, 0, 0.8538], ["Cl", "2a", 0.5302, 0, 0.3497], ["Cl", "2a", 0.6916, 0, 0.5723], ["Cl", "2a", 0.7062, 0, 0.0708], ["Cl", "2a", 0.8661, 0, 0.8561], ["Cl", "4b", 0.1149, 0.2689, 0.812], ["Cl", "4b", 0.2847, 0.2546, 0.3286], ["Cl", "4b", 0.4289, 0.2531, 0.1019], ["Cl", "4b", 0.4512, 0.2244, 0.5893]]}}, "notes_on_the_results": {"notes": ["The crystal's relaxation moved far from the starting structure.", "Through its 6 Cl, Cu1 shares edges with 5 Mn, and corners with 2 Mn. Through its 6 Cl, Cu2 shares edges with 2 Cu and 3 Mn, and corners with 2 Mn. Through its 6 Cl, each Mn shares edges with 1 to 4 Cu and 1 to 3 Mn, and corners with 0 to 4 Cu and 2 to 4 Mn (Mn–Cl–Mn 130 to 132°).", "The magnetic order is undecided, since the lowest states are too close to rank with confidence.", "Occupations of the d shells' natural orbitals, out of 1 for each spin, with U = 1.7 eV on Mn: Mn1, majority 1.00 × 3, 0.99 × 2 and minority 0.11, 0.08, 0.03, 0.02 × 2; Mn2, majority 1.00 × 3, 0.99, 0.98 and minority 0.11, 0.08, 0.03, 0.02 × 2; Mn3, majority 1.00 × 3, 0.99, 0.97 and minority 0.11, 0.09, 0.03, 0.02 × 2; Mn4, majority 1.00 × 4, 0.99 and minority 0.10, 0.09, 0.03, 0.02 × 2.", "The electrons with a U may settle in several states, and this is the lowest that a search found in this cell.", "The band gap runs from the top of the valence bands at the zone-boundary point k = (1, 0, 0) in the minority spin to the bottom of the conduction bands at a point near k = (0.01, 0.5, 0.49) in the other. The least direct gap within one spin lies at the zone-boundary point k = (1, 0, −0.5). Here k is in the reciprocal axes of the conventional cell.", "The crystal has moments on Cu, which has no U, and in our tests on such compounds so narrow a gap in r²SCAN+U was typically a seventh of HSE06's."]}, "run_times": {"relaxation_and_ground_state": ["The learned potential PET-OMat, first guess at the structure, which DFT may not use (24 atoms): 15 s on 4 vCPUs (Intel Xeon).", "r²SCAN+U single point, 71 runs (spin-polarised): from 8 s (24 atoms, 32 k-points, light settings) to 5.1 min (48 atoms, 98 k-points) on 16 vCPUs, summing to 59 min.", "r²SCAN+U single point, 2 runs (24 atoms, 16 k-points, spin-polarised, light settings): 32 to 42 s each on 4 vCPUs (Intel Xeon).", "r²SCAN+U search for the lowest filling of the orbitals, 2 runs (24 atoms, spin-polarised, light settings): 66 s (9 k-points) and 4.5 min (4 k-points) on 4 vCPUs (Intel Xeon).", "r²SCAN+U relaxation, 6 runs (spin-polarised): from 47 s (48 atoms, 24 k-points, 5 steps) to 3.3 min (24 atoms, 96 k-points, 5 steps) on 16 vCPUs, summing to 11 min.", "r²SCAN+U single point with band energies, 2 runs (24 atoms, 196 k-points, spin-polarised): 2.5 min (bands at 52 k-points) and 4.3 min (bands at 92 k-points) on 16 vCPUs (Intel Xeon).", "Together these used 21 vCPU-hours."]}}